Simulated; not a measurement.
{"formula": "NaCoRhF6", "space_group": "P312", "property": "orbital make-up of the electronic states", "method": {"name": "r²SCAN+U (U = 2.3 eV on Co), with Löwdin's projections of the states", "program": "our DFT code", "known_error": "In our tests on eleven compounds of Cr to Ni, VASP's U, which acts on other orbitals than our DFT code's, gave the d states 1 to 9 points more of the valence edge, in one made the lowest empty state another band's, and moved the d states' centre up by up to 0.4 eV and the anion's p down by up to 0.6 in the five where those were compared, while another choice of orbitals often changes a share by 10 to 60% of itself."}, "notes": ["Our DFT code projects the states on free atoms' orbitals, made orthogonal by Löwdin's method, and our own script averages over energy, so counts and shares are approximate.", "A shell's centre is the mean energy of the middle 80% of its filled states, over all its element's atoms, and its marks are the means around their 10% and 90% points. Its count includes its share of the bonds, so a formally empty shell has one too.", "What a shell has below the lowest energy that is counted, as in the 2s bands of N, O and F, is left out, so its count can be short.", "Energies are from the valence-band top, and states are counted down to −12 eV. A shell may have gaps between its marks, so its centre is a mean and needn't be a level. Weight in a distant band can pull a mark far out, and the centre too.", "The U lowers the filled states of the shell that it acts on and raises the empty ones, so these figures depend on its size.", "The shares of the highest filled and the lowest empty state are means over any states that are degenerate with them. Those within 0.3 eV can differ, since a flatter band nearby can outweigh that state.", "The rest of the states lies in shells that aren't named, such as most elements' outer s, or in no orbital, as between the atoms. Most metals' empty p shells aren't projected on, so their neighbours' counts and shares take in part of that weight.", "The remaining notes are on the crystal's structure and ground state.", "In our tests on five chlorides and bromides, the gap in r²SCAN with a U was up to 1.5 eV too narrow. We have tested no fluoride, whose gap may be several eV too narrow.", "r²SCAN+U can choose the wrong magnetic order, or give one to a crystal that really has none."], "caution": "The crystal's structure or ground state is in some doubt; see the notes after the results.", "values": {"filled_shells": {"Co 3d": {"electrons_per_atom": 7.1, "centre_eV": -2.53, "lower_mark_eV": -5.8, "upper_mark_eV": -0.6}, "Rh 4d": {"electrons_per_atom": 7.1, "centre_eV": -1.8, "lower_mark_eV": -6.1, "upper_mark_eV": -0.1}, "F 2p": {"electrons_per_atom": 5.6, "centre_eV": -4.4, "lower_mark_eV": -6.0, "upper_mark_eV": -2.4}}, "shares_within_0.3_eV_of_the_valence_band_top_percent": {"Rh 4d": 72, "F 2p": 23, "Co 3d": 4, "the rest": 1}, "shares_within_0.3_eV_of_the_conduction_band_bottom_percent": {"Rh 4d": 66, "F 2p": 28, "Co 3d": 1, "the rest": 5}, "shares_of_the_highest_filled_state_percent": {"Rh 4d": 67, "F 2p": 23, "Co 3d": 9, "the rest": 1}, "shares_of_the_lowest_empty_state_percent": {"Rh 4d": 67, "F 2p": 26, "Co 3d": 1, "the rest": 6}, "other_spins_edge_below_the_valence_band_top_eV": 0.03, "other_spins_edge_above_the_conduction_band_bottom_eV": 0.0, "top_and_bottom_have_opposite_spins": false}, "structure": {"cell": {"a": 5.315, "c": 4.764}, "sites": [["Na", "1a", 0, 0, 0], ["Co", "1d", "1/3", "2/3", 0.5], ["Rh", "1f", "2/3", "1/3", 0.5], ["F", "6l", 0.3562, 0.0089, 0.7201]], "relaxed_in": "r²SCAN+U (U = 2.3 eV on Co)", "starting_structure": "a calculated one from the Alexandria database"}, "ground_state": {"method": "r²SCAN+U", "program": "our DFT code", "energy_above_hull_meV_per_atom": 5, "magnetic_order": "ferromagnetic", "kind_of_order_is_decided_in_this_method": false}, "notes_on_the_results": {"notes": ["The remaining notes are on the crystal's structure and ground state.", "The magnetic order is undecided, since the lowest states are too close to rank with confidence.", "The electrons with a U may settle in several states, and this is the lowest that a search found in this cell."]}, "run_times": {"this_property": ["Our DFT code, r²SCAN+U single point with density of states (9 atoms, 6×6×6 k-mesh, 12×12×12 k-mesh for the density of states, spin-polarised): 29 s on 16 vCPUs (Intel Xeon)."]}}